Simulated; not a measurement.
{"material": "Hf0.5Zr0.5O2 with S on 3.12% of the anion sites, stress-free", "wanted": "its permittivity, stiffness and piezoelectric constants", "series": ["Hf0.5Zr0.5O2 with n S on anion sites, in a cell of 32 formula units, stress-free: the number n changes", "Fluorite oxides with 2 S on anion sites, in a cell of 32 formula units, stress-free: the host changes"], "method": "Plane-wave PAW DFT in our DFT code, at 0 K, in a neutral periodic cell of 32 formula units, Hf16Zr16O62S2, with a smooth cutoff centred at 570 eV (510 in HSE06). Structures were searched with the learned potential PET-MAD, and relaxed on the forces of r²SCAN+rVV10. The cations are in one fixed quasi-random arrangement. Vacancies and guest anions are on the lowest sites that a search of each stress-free phase found. The search for the tetragonal phase leans against forms in which Hf and Zr lose their eighth bond, so such a form can lie lower. The cell's edges are relaxed and its angles held, but for the monoclinic one. Values in r²SCAN, PBEsol, LDA and HSE06 are each relaxed again in that functional, on its own lattice. Gaps are between the last filled and the first empty level on four k-points that include Γ, after a search for lower electronic states. Optical permittivities and Born charges are by perturbation theory, on k-points that our DFT code refines. The ions' harmonic response, the stiffness and the Berry phases are by finite differences on the k-point (¼, ¼, ¼), and in HSE06 on those four points.", "definitions": "Permittivities are relative and at fixed strain, stiffnesses are at fixed field, and piezoelectric constants are the proper ones. All are those of one domain, with no part from moving walls, hopping defects or a change of phase. Axes 1, 2 and 3 are x, y and z, which lie along or near each cell's a, b and c. In the polar phase a is the long axis, and c points along the polarisation as counted from the fluorite structure. The tetragonal phase has a cell like the fluorite's, and its fourfold axis is that of its largest shift, which is usually a. d33f is along c, with the plane across it clamped. A mean is a third of the trace. The effective polar frequency is that at which one vibration with all the Born charges' strength would give the ions' part of the permittivity. The shifts are means along axis 3, for a field or a strain along it, and linearity is tested only there. Coordinations are Hoppe's effective ones.", "known_errors": ["Mean errors of r²SCAN+rVV10 against measurements at room temperature, with marks that were set beforehand: monoclinic and polar fluorites' static permittivity, 17% on 4 values (mark 25%); bulk yttria-stabilised zirconia's static permittivity, 21% on 4 values (mark 20%) and 44% on 1 change with doping, which misses; doped tetragonal and cubic films' static permittivity, 41% on 6 values (mark 25%), which misses; yttria-stabilised zirconia's optical permittivity, 9% on 1 value (mark 10%).", "For HfO2 and its alloys alone, the sizes were off by these amounts: static permittivity −31 to +145% (8 values).", "For ZrO2 and its alloys alone, the sizes were off by these amounts: static permittivity −11 to +27% (6 values); optical permittivity +9% (1 value).", "Laboratories differ by up to about half on these permittivities. Stiffnesses, piezoelectric constants, strained films and uncompensated vacancies weren't checked against measurements.", "Against denser k-meshes, in one or two doped cells, the semilocal permittivities, stiffnesses and e33 moved by 0.2% at most, and the shears' e by under 2%, but the one k-point splits tetragonal HfO2's two equal principal values by up to 6%.", "In 16 polar cells VASP, along our DFT code's patterns of shifts, differed on average by 2.9% in the ions' part of ε33, 3.7% in e33 and 0.6% in C33.", "In 3 doped hafnias, the standard deviation between two or three quasi-random arrangements was 0 to 2% in the monoclinic phase's mean static permittivity, 1 to 5% in the polar one's, 18 to 39% in the tetragonal one's and 7 to 43% in e33.", "In 5 doped zirconias, the standard deviation between two or three quasi-random arrangements was 0 to 1% in the monoclinic phase's mean static permittivity, 1 to 10% in the polar one's, 2 to 7% in the tetragonal one's and 3 to 32% in e33."], "doubts": ["Some of these results are doubtful; see the notes after them."], "phases": {"polar orthorhombic (Pca2₁)": {"mean_static_permittivity": {"r²SCAN+rVV10": 23.9, "r²SCAN": 24.7, "PBEsol": 25.1, "LDA": 23.5, "HSE06": 23.7}, "static_permittivity_11_22_33": {"r²SCAN+rVV10": [21.3, 25.2, 25.2], "r²SCAN": [22.0, 26.3, 25.9], "PBEsol": [22.6, 27.2, 25.5], "LDA": [21.2, 25.4, 23.8], "HSE06": [21.0, 25.1, 24.9]}, "mean_optical_permittivity": {"r²SCAN+rVV10": 5.11, "r²SCAN": 5.09, "PBEsol": 5.58, "LDA": 5.59, "HSE06": 4.74}, "e33_C_per_m2": {"r²SCAN+rVV10": -1.57, "r²SCAN": -1.42, "PBEsol": -1.46, "LDA": -1.66, "HSE06": -1.42}, "e31_C_per_m2": {"r²SCAN+rVV10": -1.4, "r²SCAN": -1.66, "PBEsol": -1.33, "LDA": -1.08, "HSE06": -1.73}, "e32_C_per_m2": {"r²SCAN+rVV10": -1.69, "r²SCAN": -1.71, "PBEsol": -1.57, "LDA": -1.5, "HSE06": -1.64}, "e15_C_per_m2": {"r²SCAN+rVV10": -0.21, "r²SCAN": -0.26, "PBEsol": -0.21, "LDA": -0.16, "HSE06": -0.28}, "e24_C_per_m2": {"r²SCAN+rVV10": 0.69, "r²SCAN": 0.71, "PBEsol": 0.73, "LDA": 0.72, "HSE06": 0.62}, "d33_pm_per_V": {"r²SCAN+rVV10": -3.0, "r²SCAN": -2.2, "PBEsol": -2.8, "LDA": -3.7, "HSE06": -2.2}, "d31_pm_per_V": {"r²SCAN+rVV10": -1.6, "r²SCAN": -2.8, "PBEsol": -1.6, "LDA": -0.4, "HSE06": -3.2}, "d32_pm_per_V": {"r²SCAN+rVV10": -2.9, "r²SCAN": -2.8, "PBEsol": -2.8, "LDA": -2.5, "HSE06": -2.4}, "d15_pm_per_V": {"r²SCAN+rVV10": -2.2, "r²SCAN": -2.9, "PBEsol": -2.3, "LDA": -1.6, "HSE06": -3.2}, "d24_pm_per_V": {"r²SCAN+rVV10": 8.8, "r²SCAN": 9.1, "PBEsol": 9.8, "LDA": 9.1, "HSE06": 7.6}, "d33f_pm_per_V": {"r²SCAN+rVV10": -4.5, "r²SCAN": -4.02, "PBEsol": -4.32, "LDA": -4.77, "HSE06": -3.9}, "C11_C22_C33_GPa": {"r²SCAN+rVV10": [386, 369, 351], "r²SCAN": [366, 368, 354], "PBEsol": [370, 354, 340], "LDA": [401, 372, 350], "HSE06": [362, 378, 364]}, "C23_C13_C12_GPa": {"r²SCAN+rVV10": [127, 111, 162], "r²SCAN": [125, 104, 149], "PBEsol": [125, 112, 159], "LDA": [134, 126, 179], "HSE06": [126, 100, 146]}, "C44_C55_C66_GPa": {"r²SCAN+rVV10": [79, 94, 131], "r²SCAN": [78, 88, 126], "PBEsol": [74, 88, 124], "LDA": [79, 97, 134], "HSE06": [82, 88, 126]}, "Hill_bulk_and_shear_moduli_GPa": {"r²SCAN+rVV10": [211, 106], "r²SCAN": [205, 104], "PBEsol": [205, 100], "LDA": [221, 106], "HSE06": [205, 106]}, "gap_eV": {"r²SCAN+rVV10": 3.09, "r²SCAN": 3.1, "PBEsol": 2.63, "LDA": 2.56, "HSE06": 3.94}, "lattice_constants_A": {"r²SCAN+rVV10": [5.28, 5.077, 5.075], "r²SCAN": [5.294, 5.09, 5.093], "PBEsol": [5.271, 5.071, 5.067], "LDA": [5.227, 5.034, 5.022], "HSE06": [5.284, 5.085, 5.087]}, "what_explains_them_in_r²SCAN+rVV10": {"volume_per_cation_site_A3": 34.01, "density_g_per_cm3": 8.195, "by_element": {"Hf": {"coordination": 6.6, "bond_A": 2.14, "bader_charge_e": 2.71, "mean_born_charge_e": 5.23, "shift_against_O_pm_per_MV_per_cm": 0.8, "shift_against_O_pm_per_percent_of_strain": -1.02}, "Zr": {"coordination": 6.7, "bond_A": 2.155, "bader_charge_e": 2.68, "mean_born_charge_e": 5.35, "shift_against_O_pm_per_MV_per_cm": 0.83, "shift_against_O_pm_per_percent_of_strain": -1.11}, "O": {"coordination": 3.4, "bond_A": 2.143, "bader_charge_e": -1.35, "mean_born_charge_e": -2.67}, "S": {"coordination": 3.4, "bond_A": 2.479, "bader_charge_e": -1.15, "mean_born_charge_e": -1.94, "shift_against_O_pm_per_MV_per_cm": -0.5, "shift_against_O_pm_per_percent_of_strain": 1.49}}, "largest_shear_stress_that_the_held_shape_leaves_GPa": 0.8, "anions'_mean_polar_shift_A": 0.327, "vacancies'_and_guest_anions'_sites": [{"what": "S", "bonded_sites": ["Hf", "Hf", "Zr"]}, {"what": "S", "bonded_sites": ["Hf", "Hf", "Zr"]}], "effective_polar_frequency_per_cm": 300, "ions'_part_of_the_permittivity_33": {"linear": 20.2, "between fields of ±1 MV/cm": 20.2}, "with_the_ions_clamped": {"e33_C_per_m2": 0.58, "C33_GPa": 411}, "ions'_part_of_e33_C_per_m2": {"linear": -2.16, "between strains of ±0.5%": -2.16}}, "second_code": {"method": "VASP 6.6.1, in r²SCAN+rVV10 at 600 eV on a shifted 2×2×2 k-mesh, from its own forces, stresses and Berry phases at our DFT code's structure, with the ions free only along our DFT code's patterns of shifts", "ions'_part_of_the_permittivity_33": {"our DFT code": 20.24, "VASP": 19.9}, "e33_C_per_m2": {"our DFT code": -1.57, "VASP": -1.6}, "C33_GPa": {"our DFT code": 351, "VASP": 353}}}, "tetragonal (P4₂/nmc)": {"mean_static_permittivity": {"r²SCAN+rVV10": 50.0, "r²SCAN": 35.0, "PBEsol": 45.8, "LDA": 46.2, "HSE06": 29.8}, "static_permittivity's_principal_values": {"r²SCAN+rVV10": [19.5, 40.0, 90.5], "r²SCAN": [19.6, 41.0, 44.4], "PBEsol": [20.6, 42.9, 73.9], "LDA": [20.2, 48.6, 69.8], "HSE06": [19.3, 33.8, 36.3]}, "mean_optical_permittivity": {"r²SCAN+rVV10": 5.07, "r²SCAN": 5.01, "PBEsol": 5.53, "LDA": 5.57, "HSE06": 4.67}, "gap_eV": {"r²SCAN+rVV10": 3.36, "r²SCAN": 3.4, "PBEsol": 2.83, "LDA": 2.7, "HSE06": 4.26}, "lattice_constants_A": {"r²SCAN+rVV10": [5.25, 5.126, 5.107], "r²SCAN": [5.293, 5.14, 5.123], "PBEsol": [5.231, 5.121, 5.1], "LDA": [5.167, 5.083, 5.061], "HSE06": [5.286, 5.135, 5.12]}, "share_of_Hf_and_Zr_with_eight_bonds_of_those_that_vacancies_allow": {"r²SCAN+rVV10": 0.62, "r²SCAN": 0.28, "PBEsol": 0.53, "LDA": 0.66, "HSE06": 0.25}, "no_value": {"r²SCAN+rVV10": "It's unstable against some strain, so nothing that rests on its stiffness is given."}, "what_explains_them_in_r²SCAN+rVV10": {"volume_per_cation_site_A3": 34.36, "density_g_per_cm3": 8.112, "by_element": {"Hf": {"coordination": 6.3, "bond_A": 2.128, "bader_charge_e": 2.72, "mean_born_charge_e": 5.28, "shift_against_O_pm_per_MV_per_cm": 3.22}, "Zr": {"coordination": 6.2, "bond_A": 2.147, "bader_charge_e": 2.67, "mean_born_charge_e": 5.32, "shift_against_O_pm_per_MV_per_cm": 2.8}, "O": {"coordination": 3.2, "bond_A": 2.135, "bader_charge_e": -1.35, "mean_born_charge_e": -2.68}, "S": {"coordination": 3.9, "bond_A": 2.546, "bader_charge_e": -1.12, "mean_born_charge_e": -1.83, "shift_against_O_pm_per_MV_per_cm": 3.13}}, "largest_shear_stress_that_the_held_shape_leaves_GPa": 1.2, "anions'_mean_tetragonal_shift_along_a_b_c_A": [0.33, 0.01, 0.01], "vacancies'_and_guest_anions'_sites": [{"what": "S", "bonded_sites": ["Hf", "Zr", "Zr", "Zr"]}, {"what": "S", "bonded_sites": ["Hf", "Zr", "Zr", "Zr"]}], "effective_polar_frequency_per_cm": 193, "ions'_part_of_the_permittivity_33": {"linear": 67.6, "between fields of ±1 MV/cm": 68.2}}}, "monoclinic (P2₁/c)": {"mean_static_permittivity": {"r²SCAN+rVV10": 19.7, "r²SCAN": 20.2, "PBEsol": 20.7, "LDA": 19.6, "HSE06": 19.3}, "static_permittivity's_principal_values": {"r²SCAN+rVV10": [16.2, 20.6, 22.3], "r²SCAN": [16.6, 21.1, 22.8], "PBEsol": [16.9, 21.6, 23.7], "LDA": [16.0, 20.3, 22.5], "HSE06": [16.2, 20.1, 21.6]}, "mean_optical_permittivity": {"r²SCAN+rVV10": 4.99, "r²SCAN": 4.95, "PBEsol": 5.42, "LDA": 5.44, "HSE06": 4.61}, "Hill_bulk_and_shear_moduli_GPa": {"r²SCAN+rVV10": [181, 98]}, "gap_eV": {"r²SCAN+rVV10": 3.02, "r²SCAN": 2.99, "PBEsol": 2.5, "LDA": 2.45, "HSE06": 3.81}, "lattice_constants_A": {"r²SCAN+rVV10": [5.229, 5.126, 5.263], "r²SCAN": [5.263, 5.149, 5.266], "PBEsol": [5.236, 5.125, 5.252], "LDA": [5.182, 5.081, 5.216], "HSE06": [5.264, 5.154, 5.249]}, "what_explains_them_in_r²SCAN+rVV10": {"angles_deg": [90.0, 90.0, 98.8], "volume_per_cation_site_A3": 34.86, "density_g_per_cm3": 7.997, "by_element": {"Hf": {"coordination": 6.7, "bond_A": 2.136, "bader_charge_e": 2.72, "mean_born_charge_e": 5.24, "shift_against_O_pm_per_MV_per_cm": 0.54}, "Zr": {"coordination": 6.6, "bond_A": 2.152, "bader_charge_e": 2.66, "mean_born_charge_e": 5.24, "shift_against_O_pm_per_MV_per_cm": 0.57}, "O": {"coordination": 3.4, "bond_A": 2.14, "bader_charge_e": -1.35, "mean_born_charge_e": -2.64}, "S": {"coordination": 3.6, "bond_A": 2.526, "bader_charge_e": -1.14, "mean_born_charge_e": -1.96, "shift_against_O_pm_per_MV_per_cm": 0.04}}, "vacancies'_and_guest_anions'_sites": [{"what": "S", "bonded_sites": ["Zr", "Zr", "Zr"]}, {"what": "S", "bonded_sites": ["Hf", "Zr", "Zr"]}], "effective_polar_frequency_per_cm": 335, "ions'_part_of_the_permittivity_33": {"linear": 15.5, "between fields of ±1 MV/cm": 15.5}}}}, "changes": {"from": "Hf0.5Zr0.5O2, stress-free", "the polar phase's mean static permittivity": {"r²SCAN+rVV10": 1.0, "r²SCAN": 1.1, "PBEsol": 0.9, "LDA": 0.8, "HSE06": 1.0, "methods_agree_on_the_sign": "yes"}, "the polar phase's e33, in C/m²": {"r²SCAN+rVV10": -0.05, "r²SCAN": -0.05, "PBEsol": -0.02, "LDA": -0.05, "HSE06": -0.07, "methods_agree_on_the_sign": "yes"}, "the polar phase's d33 with its plane clamped, in pm/V": {"r²SCAN+rVV10": -0.62, "r²SCAN": -0.54, "PBEsol": -0.5, "LDA": -0.61, "HSE06": -0.58, "methods_agree_on_the_sign": "yes"}, "the tetragonal phase's mean static permittivity": {"r²SCAN+rVV10": -10.2, "r²SCAN": -42.3, "PBEsol": -17.6, "LDA": 0.0, "HSE06": -33.1, "methods_agree_on_the_sign": "too close to tell"}, "the monoclinic phase's mean static permittivity": {"r²SCAN+rVV10": 1.2, "r²SCAN": 1.4, "PBEsol": 1.3, "LDA": 1.1, "HSE06": 1.2, "methods_agree_on_the_sign": "yes"}}, "r²SCAN+rVV10_structure_of_the_polar_phase": {"cell_A": [[10.559, 0.0, 0.0], [0.0, 10.155, 0.0], [0.0, 0.0, 10.151]], "fractional_positions": {"Hf": "0.9827 0.9919 0.0033; 0.9880 0.9445 0.4921; 0.0183 0.7527 0.2414; 0.9858 0.4902 0.4985; 0.0100 0.2646 0.7602; 0.7291 0.7567 0.5015; 0.7246 0.2876 0.4946; 0.5126 0.7601 0.7511; 0.5158 0.7607 0.2496; 0.4839 0.4922 0.9971; 0.4816 0.4982 0.4994; 0.5152 0.2596 0.7489; 0.2682 0.9919 0.2459; 0.2351 0.7609 0.9975; 0.2396 0.7562 0.4956; 0.2327 0.2584 0.9999", "Zr": "0.0172 0.7544 0.7541; 0.9841 0.4876 0.0050; 0.0199 0.2520 0.2550; 0.7624 0.9850 0.7629; 0.7676 0.9951 0.2539; 0.7327 0.7593 0.0049; 0.7639 0.4953 0.7521; 0.7668 0.4945 0.2468; 0.7329 0.2573 0.0018; 0.4829 0.9929 0.9996; 0.4864 0.9943 0.5012; 0.5154 0.2595 0.2447; 0.2637 0.9946 0.7479; 0.2650 0.4905 0.7518; 0.2661 0.4935 0.2460; 0.2498 0.2676 0.4956", "O": "0.8689 0.8530 0.8792; 0.8787 0.8402 0.6303; 0.8717 0.8340 0.3711; 0.8825 0.8527 0.1248; 0.9351 0.5863 0.8170; 0.8141 0.5865 0.5606; 0.9405 0.5832 0.3096; 0.8166 0.5882 0.0659; 0.8656 0.3566 0.8779; 0.8752 0.3591 0.6290; 0.8666 0.3594 0.3754; 0.8834 0.3511 0.1269; 0.9310 0.0907 0.8180; 0.9452 0.0695 0.2862; 0.8098 0.0827 0.0580; 0.6147 0.8924 0.8795; 0.6262 0.8887 0.6338; 0.6146 0.8898 0.3767; 0.6320 0.8963 0.1283; 0.6828 0.6639 0.8184; 0.5642 0.6624 0.5689; 0.6834 0.6613 0.3173; 0.5653 0.6600 0.0701; 0.6159 0.3939 0.8734; 0.6260 0.4054 0.6260; 0.6149 0.4036 0.3724; 0.6319 0.3979 0.1215; 0.6811 0.1601 0.8135; 0.5555 0.1762 0.5610; 0.6874 0.1756 0.2971; 0.5609 0.1645 0.0602; 0.3656 0.8562 0.8729; 0.3818 0.8551 0.6230; 0.3681 0.8589 0.3738; 0.3827 0.8554 0.1236; 0.4350 0.5884 0.8175; 0.3151 0.5895 0.5675; 0.4326 0.5958 0.3212; 0.3166 0.5913 0.0635; 0.3663 0.3533 0.8730; 0.3835 0.3612 0.6247; 0.3733 0.3616 0.3698; 0.3826 0.3576 0.1198; 0.4331 0.0892 0.8129; 0.3148 0.0905 0.5653; 0.4382 0.0884 0.3143; 0.3146 0.0884 0.0636; 0.1154 0.8963 0.8739; 0.1349 0.8874 0.6222; 0.1241 0.8884 0.3665; 0.1344 0.8944 0.1211; 0.1861 0.6617 0.8177; 0.0653 0.6626 0.5598; 0.1876 0.6624 0.3129; 0.0674 0.6606 0.0631; 0.1170 0.3961 0.8783; 0.1309 0.3972 0.6277; 0.1241 0.4015 0.3750; 0.1328 0.3924 0.1254; 0.1809 0.1640 0.8150; 0.1968 0.1674 0.3023; 0.0650 0.1633 0.0603", "S": "0.7881 0.0639 0.5269; 0.0432 0.1683 0.5349"}}, "notes_on_the_results": {"doubts": ["In every method the tetragonal cell has distorted with the cell's own period, and only 25 to 66% of the Hf and Zr that could have eight bonds keep them. That can halve its permittivity.", "In r²SCAN+rVV10 the tetragonal cell would deform if it were wholly free, so its permittivity is only that of a held cell. The other methods weren't tested for that.", "The methods disagree widely on the tetragonal phase's mean static permittivity: from 29.8 to 50.0."]}, "run_times": ["one phase's search with PET-MAD, and its r²SCAN+rVV10 relaxations in our DFT code, 6 runs (96 atoms): 1,236 to 4,667 s each on 8 vCPUs (AMD EPYC, Intel Xeon).", "r²SCAN+rVV10 relaxations and responses to fields and strains, for 3 phases, in our DFT code (96 atoms): 3,252 s on 16 vCPUs (AMD EPYC).", "the phases relaxed again in r²SCAN, in our DFT code, with steps from PET-MAD (96 atoms): 278 s on 8 vCPUs (Intel Xeon).", "r²SCAN relaxations and responses to fields and strains, for 3 phases, in our DFT code (96 atoms): 2,189 s on 16 vCPUs (Intel Xeon).", "the phases relaxed again in PBEsol, in our DFT code, with steps from PET-MAD (96 atoms): 170 s on 8 vCPUs (Intel Xeon).", "PBEsol relaxations and responses to fields and strains, for 3 phases, in our DFT code (96 atoms): 2,199 s on 16 vCPUs (Intel Xeon).", "the phases relaxed again in LDA, in our DFT code, with steps from PET-MAD (96 atoms): 134 s on 8 vCPUs (AMD EPYC).", "LDA relaxations and responses to fields and strains, for 3 phases, in our DFT code (96 atoms): 2,383 s on 16 vCPUs (Intel Xeon).", "HSE06 relaxations and responses to fields and strains, for 3 phases, in our DFT code (96 atoms): 14,806 s on 16 vCPUs (AMD EPYC)."]}